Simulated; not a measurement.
{"material": "Ag(111) on SrO-ended SrTiO₃(001) (cubic perovskite structure)", "family": "metal films on oxides and halides", "design": {"metal": "Ag(111)", "substrate": "SrTiO3(001):SrO"}, "interface": "Ag(111) on SrO-ended SrTiO₃(001) (cubic perovskite structure)", "metal_structure": "fcc", "model": "A clean film on a clean face, at 0 K. It is strained to a common cell with at least six of its atoms to a layer, and never to a smaller one or a multiple of that, even where the two lattices match, so it usually meets the face at many different sites. The work of adhesion is the work to part them, or twice the metal's surface energy if that is less. The contact angle follows from it by the Young–Dupré equation.", "method": "r²SCAN+rVV10 with PAW at 450 eV, in the DFT code. The learned potential PET-MAD searched for the face's reconstruction and the film's placing, and DFT relaxed the lowest that it found, with the ceramic's lower half held and the film's outer layers rigid. There is no dipole correction. Each material's crystal and surface energy, and an insulator's band edges, were calculated once beforehand, and aren't among this design's timed runs.", "check_against_measurements": {"summary": "The work of adhesion was compared with published wetting, mostly read at second hand (Harding 1970, Ogino 1973, Li 1992, Gladkikh 2015, and others). Nearly all is of liquid drops, whose works were divided by 0.78, the median ratio of the liquids' measured tensions to the calculated surface energies. On 46 pairs, changes were 0.73 J/m² off, against 0.84 for predicting none, but changes of substrate alone were no better than predicting none, and Fe, Co and Ni on silica came out about 1 J/m² too low. So the least change is supported only for a change of metal. A single contact angle, fitted to all pairs, does better, at 0.60. Pairs that reacted in the laboratory were left out, though some are allowed here, such as Ti on MgO. The angle was not scored, and the height and the barrier are unchecked. Three pairs that were found later, on Y₂O₃ and BaTiO₃, were missed by 0.4 to 0.6 J/m², and leave those figures nearly as they are. Only 16 of the listed crystals were compared, so the rest are unchecked, as are films of Sb, Bi and compounds.", "properties": {"work of adhesion": {"bar": "missed, with an error in a change of 0.73 J/m² where at most 0.45 was allowed, and 73% of signs right where 80% were needed", "least_change_taken_as_resolved": "0.8 J/m²"}}, "failed": {"a work of adhesion's change between two substrates": "an error in a change of 0.68 J/m², against a bar of 0.45 and 0.60 for predicting no change"}}, "known_limit": "The work to part is the strained film's, while the metal's surface energy is the unstrained one. The contact angle, the cap on the work of adhesion and any interface energy therefore mix the two, and may be biased where the strain changes the film's area by over 5%, as it does in this cell. The size of that bias wasn't calculated.", "warnings": ["There is no Hubbard U, and no spin unless the metal is a magnet, so electrons that pass to the oxide's cations are poorly described."], "work_of_adhesion_J_per_m2": 0.67, "work_to_part_J_per_m2": 0.67, "work_to_part_before_sides_relax_J_per_m2": 0.74, "work_to_part_by_PET_MAD_J_per_m2": 0.37, "contact_angle_degrees": 117, "metal_surface_energy_J_per_m2": 1.24, "ceramic_surface_energy_mean_of_both_faces_J_per_m2": 1.43, "first_layer_above_highest_ceramic_atom_angstrom": 2.68, "first_layer_to_nearest_ceramic_atom": {"Ag–Sr": {"least_angstrom": 3.1, "mean_angstrom": 3.33}, "Ag–O": {"least_angstrom": 2.49, "mean_angstrom": 3.12}, "Ag–Ti": {"least_angstrom": 4.42, "mean_angstrom": 4.88}}, "area_angstrom2": 91.1, "film_principal_strains": [0.0633, -0.007], "angle_as_laid_between_film_shortest_in_plane_bond_and_face_shortest_repeat_degrees": 0.0, "k_mesh": [3, 3, 1], "electron_barrier_with_HSE06_edges_eV": 1.46, "ceramic_HSE06_gap_on_its_mesh_eV": 3.36, "barrier_range_over_the_middle_atoms_eV": 0.17, "barrier_definition": "The bulk's HSE06 conduction edge, lined up on the electrostatic potential at the slab's middle atoms, less the slab's r²SCAN+rVV10 Fermi level. The range is the span of those atoms' line-ups. That span is between single sites of a thin, relaxed slab, and isn't the mean's error. In 101 test designs the innermost atoms alone moved the mean by at most about 0.25 eV.", "bulk_HSE06_and_r2SCAN_edges_seconds_on_16_CPUs": 19, "structure_relaxed_by_PET_MAD": {"cell_angstrom": [[3.897, 7.794, 0.0], [-7.794, 7.794, 0.0], [0.0, 0.0, 30.729]], "elements": ["Sr", "Sr", "Sr", "Sr", "Sr", "Sr", "O", "O", "O", "O", "O", "O", "Ti", "Ti", "Ti", "Ti", "Ti", "Ti", "O", "O", "O", "O", "O", "O", "O", "O", "O", "O", "O", "O", "Sr", "Sr", "Sr", "Sr", "Sr", "Sr", "O", "O", "O", "O", "O", "O", "Ti", "Ti", "Ti", "Ti", "Ti", "Ti", "O", "O", "O", "O", "O", "O", "O", "O", "O", "O", "O", "O", "Sr", "Sr", "Sr", "Sr", "Sr", "Sr", "O", "O", "O", "O", "O", "O", "Ti", "Ti", "Ti", "Ti", "Ti", "Ti", "O", "O", "O", "O", "O", "O", "O", "O", "O", "O", "O", "O", "Ag", "Ag", "Ag", "Ag", "Ag", "Ag", "Ag", "Ag", "Ag", "Ag", "Ag", "Ag", "Ag", "Ag", "Ag", "Ag", "Ag", "Ag", "Ag", "Ag", "Ag", "Ag", "Ag", "Ag", "Ag", "Ag", "Ag", "Ag", "Ag", "Ag", "Ag", "Ag", "Ag", "Ag", "Ag", "Ag", "Ag", "Ag", "Ag", "Ag", "Ag", "Ag", "Ag", "Ag", "Ag", "Ag", "Ag", "Ag"], "positions_angstrom": [[-3.897, 3.906, 15.092], [-3.88, 7.794, 15.104], [-3.907, 11.683, 15.096], [-7.791, 7.798, 15.126], [0.003, 3.908, 15.093], [-0.03, 7.808, 15.107], [1.962, 9.799, 15.25], [-1.954, 5.852, 15.234], [-1.935, 9.724, 15.231], [-1.966, 13.607, 15.262], [-5.864, 9.78, 15.24], [1.993, 5.8, 15.26], [-1.951, 1.954, 13.369], [-1.953, 5.849, 13.357], [-1.953, 9.747, 13.356], [-5.855, 5.85, 13.367], [-5.854, 9.747, 13.364], [1.948, 5.85, 13.37], [0.006, 9.743, 13.297], [-3.899, 5.846, 13.304], [-3.897, 9.738, 13.303], [-3.892, 13.644, 13.292], [0.001, 1.943, 13.29], [0.009, 5.852, 13.316], [-1.943, 3.903, 13.277], [-1.946, 7.794, 13.286], [-1.948, 11.69, 13.292], [-5.842, 7.792, 13.333], [-5.844, 11.693, 13.272], [1.952, 7.796, 13.348], [-3.897, 3.897, 11.304], [-3.898, 7.796, 11.304], [-3.9, 11.692, 11.304], [-0.002, 0.003, 11.305], [-0.001, 3.897, 11.305], [-0.0, 7.796, 11.304], [-1.948, 1.935, 11.325], [-1.944, 5.848, 11.321], [-1.948, 9.743, 11.32], [-5.844, 5.852, 11.33], [-5.844, 9.729, 11.322], [1.949, 5.862, 11.329], [-1.949, 1.949, 9.406], [-1.949, 5.846, 9.406], [-1.949, 9.743, 9.406], [-5.846, 5.846, 9.406], [-5.846, 9.743, 9.406], [1.948, 5.846, 9.406], [0.0, 9.743, 9.406], [-3.897, 5.846, 9.406], [-3.897, 9.743, 9.406], [-3.897, 13.64, 9.406], [0.0, 1.949, 9.406], [-0.0, 5.846, 9.406], [-1.949, 3.897, 9.406], [-1.949, 7.794, 9.406], [-1.949, 11.691, 9.406], [-5.846, 7.794, 9.406], [1.948, 3.897, 9.406], [1.948, 7.794, 9.406], [-3.884, 3.912, 7.338], [-3.884, 7.809, 7.338], [-3.884, 11.706, 7.338], [-7.781, 7.809, 7.338], [0.014, 3.912, 7.338], [0.014, 7.809, 7.338], [1.937, 9.734, 7.431], [-1.96, 5.836, 7.431], [-1.96, 9.734, 7.431], [-1.96, 13.63, 7.431], [-5.857, 9.734, 7.431], [1.937, 5.836, 7.431], [-1.901, 1.997, 5.595], [-1.901, 5.894, 5.595], [-1.901, 9.791, 5.595], [-5.798, 5.894, 5.595], [-5.798, 9.791, 5.595], [1.996, 5.894, 5.595], [-0.046, 9.705, 5.501], [-3.943, 5.808, 5.501], [-3.943, 9.705, 5.501], [-3.943, 13.602, 5.501], [-0.046, 1.911, 5.501], [-0.046, 5.808, 5.501], [-1.991, 3.857, 5.5], [-1.991, 7.754, 5.5], [-1.991, 11.651, 5.5], [-5.888, 7.754, 5.5], [1.906, 3.857, 5.5], [1.906, 7.754, 5.5], [-7.192, 21.008, 18.226], [-5.57, 18.342, 18.115], [-3.934, 15.771, 18.364], [-10.109, 21.031, 17.99], [-8.495, 18.38, 18.242], [-6.859, 15.771, 18.32], [-5.3, 13.241, 18.018], [-11.392, 18.381, 18.274], [-5.886, 23.597, 18.267], [-4.301, 20.993, 18.24], [-2.606, 18.353, 18.152], [-8.815, 23.595, 18.314], [-7.36, 22.674, 20.583], [-5.761, 20.057, 20.536], [-4.143, 17.522, 20.551], [-10.271, 22.647, 20.58], [-8.716, 20.105, 20.51], [-7.049, 17.498, 20.564], [-5.423, 14.849, 20.585], [-11.617, 20.135, 20.463], [-9.975, 17.492, 20.59], [-8.354, 14.873, 20.586], [-2.813, 20.075, 20.5], [-9.017, 25.304, 20.582], [-7.565, 24.37, 22.876], [-5.941, 21.772, 22.876], [-4.317, 19.174, 22.876], [-2.694, 16.576, 22.876], [-8.864, 21.772, 22.876], [-7.24, 19.174, 22.876], [-5.616, 16.576, 22.876], [-3.993, 13.978, 22.876], [-10.163, 19.174, 22.876], [-8.539, 16.576, 22.876], [-6.915, 13.978, 22.876], [-5.292, 11.38, 22.876], [-7.348, 20.906, 25.229], [-5.725, 18.308, 25.229], [-4.101, 15.71, 25.229], [-10.271, 20.906, 25.229], [-8.647, 18.308, 25.229], [-7.024, 15.71, 25.229], [-5.4, 13.112, 25.229], [-11.57, 18.308, 25.229], [-6.049, 23.504, 25.229], [-4.426, 20.906, 25.229], [-2.802, 18.308, 25.229], [-8.972, 23.504, 25.229]]}, "structure_relaxed_by_DFT": {"cell_angstrom": [[3.897, 7.794, 0.0], [-7.794, 7.794, 0.0], [0.0, 0.0, 30.729]], "elements": ["Sr", "Sr", "Sr", "Sr", "Sr", "Sr", "O", "O", "O", "O", "O", "O", "Ti", "Ti", "Ti", "Ti", "Ti", "Ti", "O", "O", "O", "O", "O", "O", "O", "O", "O", "O", "O", "O", "Sr", "Sr", "Sr", "Sr", "Sr", "Sr", "O", "O", "O", "O", "O", "O", "Ti", "Ti", "Ti", "Ti", "Ti", "Ti", "O", "O", "O", "O", "O", "O", "O", "O", "O", "O", "O", "O", "Sr", "Sr", "Sr", "Sr", "Sr", "Sr", "O", "O", "O", "O", "O", "O", "Ti", "Ti", "Ti", "Ti", "Ti", "Ti", "O", "O", "O", "O", "O", "O", "O", "O", "O", "O", "O", "O", "Ag", "Ag", "Ag", "Ag", "Ag", "Ag", "Ag", "Ag", "Ag", "Ag", "Ag", "Ag", "Ag", "Ag", "Ag", "Ag", "Ag", "Ag", "Ag", "Ag", "Ag", "Ag", "Ag", "Ag", "Ag", "Ag", "Ag", "Ag", "Ag", "Ag", "Ag", "Ag", "Ag", "Ag", "Ag", "Ag", "Ag", "Ag", "Ag", "Ag", "Ag", "Ag", "Ag", "Ag", "Ag", "Ag", "Ag", "Ag"], "positions_angstrom": [[-3.893, 3.896, 15.038], [-3.88, 7.792, 15.055], [-3.905, 11.686, 15.031], [-7.791, 7.796, 15.056], [0.004, 3.899, 15.029], [-0.022, 7.799, 15.056], [1.964, 9.815, 15.255], [-1.961, 5.849, 15.229], [-1.936, 9.723, 15.223], [-1.986, 13.6, 15.276], [-5.88, 9.797, 15.238], [1.998, 5.792, 15.27], [-1.947, 1.954, 13.336], [-1.949, 5.846, 13.33], [-1.948, 9.74, 13.333], [-5.848, 5.842, 13.325], [-5.848, 9.744, 13.336], [1.953, 5.845, 13.325], [0.004, 9.742, 13.281], [-3.906, 5.848, 13.296], [-3.902, 9.739, 13.287], [-3.897, 13.647, 13.274], [-0.004, 1.944, 13.268], [0.006, 5.854, 13.304], [-1.948, 3.902, 13.257], [-1.95, 7.793, 13.267], [-1.951, 11.692, 13.276], [-5.844, 7.792, 13.321], [-5.847, 11.696, 13.252], [1.946, 7.796, 13.335], [-3.895, 3.893, 11.282], [-3.894, 7.798, 11.284], [-3.897, 11.684, 11.283], [-0.0, 0.006, 11.284], [-0.002, 3.894, 11.283], [-0.004, 7.798, 11.284], [-1.95, 1.935, 11.33], [-1.949, 5.847, 11.324], [-1.95, 9.746, 11.321], [-5.846, 5.853, 11.338], [-5.846, 9.73, 11.326], [1.946, 5.865, 11.337], [-1.949, 1.949, 9.406], [-1.949, 5.846, 9.406], [-1.949, 9.743, 9.406], [-5.846, 5.846, 9.406], [-5.846, 9.743, 9.406], [1.948, 5.846, 9.406], [0.0, 9.743, 9.406], [-3.897, 5.846, 9.406], [-3.897, 9.743, 9.406], [-3.897, 13.64, 9.406], [0.0, 1.949, 9.406], [0.0, 5.846, 9.406], [-1.949, 3.897, 9.406], [-1.949, 7.794, 9.406], [-1.949, 11.691, 9.406], [-5.846, 7.794, 9.406], [1.948, 3.897, 9.406], [1.948, 7.794, 9.406], [-3.884, 3.912, 7.338], [-3.884, 7.809, 7.338], [-3.884, 11.706, 7.338], [-7.781, 7.809, 7.338], [0.014, 3.912, 7.338], [0.014, 7.809, 7.338], [1.937, 9.734, 7.431], [-1.96, 5.836, 7.431], [-1.96, 9.734, 7.431], [-1.96, 13.63, 7.431], [-5.857, 9.734, 7.431], [1.937, 5.836, 7.431], [-1.901, 1.997, 5.595], [-1.901, 5.894, 5.595], [-1.901, 9.791, 5.595], [-5.798, 5.894, 5.595], [-5.798, 9.791, 5.595], [1.996, 5.894, 5.595], [-0.046, 9.705, 5.501], [-3.943, 5.808, 5.501], [-3.943, 9.705, 5.501], [-3.943, 13.602, 5.501], [-0.046, 1.911, 5.501], [-0.046, 5.808, 5.501], [-1.991, 3.857, 5.5], [-1.991, 7.754, 5.5], [-1.991, 11.651, 5.5], [-5.888, 7.754, 5.5], [1.906, 3.857, 5.5], [1.906, 7.754, 5.5], [-7.195, 21.018, 17.966], [-5.573, 18.31, 17.813], [-3.942, 15.78, 18.147], [-10.101, 21.055, 17.718], [-8.492, 18.375, 18.018], [-6.87, 15.781, 18.098], [-5.358, 13.265, 17.733], [-11.365, 18.376, 18.045], [-5.89, 23.606, 18.022], [-4.345, 21.0, 17.976], [-2.578, 18.319, 17.88], [-8.81, 23.612, 18.09], [-7.358, 22.665, 20.283], [-5.774, 20.043, 20.225], [-4.153, 17.547, 20.245], [-10.27, 22.647, 20.285], [-8.736, 20.118, 20.204], [-7.051, 17.503, 20.275], [-5.429, 14.841, 20.29], [-11.633, 20.166, 20.139], [-9.976, 17.489, 20.306], [-8.361, 14.862, 20.287], [-2.82, 20.078, 20.176], [-9.022, 25.324, 20.288], [-7.561, 24.367, 22.534], [-5.937, 21.769, 22.534], [-4.313, 19.171, 22.534], [-2.689, 16.573, 22.534], [-8.86, 21.769, 22.534], [-7.236, 19.171, 22.534], [-5.612, 16.573, 22.534], [-3.988, 13.975, 22.534], [-10.159, 19.171, 22.534], [-8.535, 16.573, 22.534], [-6.911, 13.975, 22.534], [-5.288, 11.377, 22.534], [-7.344, 20.903, 24.887], [-5.72, 18.305, 24.887], [-4.097, 15.707, 24.887], [-10.267, 20.903, 24.887], [-8.643, 18.305, 24.887], [-7.02, 15.707, 24.887], [-5.396, 13.109, 24.887], [-11.566, 18.305, 24.887], [-6.045, 23.501, 24.887], [-4.421, 20.903, 24.887], [-2.798, 18.305, 24.887], [-8.968, 23.501, 24.887]]}, "run_times": ["search of a film's placings with PET-MAD (138 atoms): 93 s on 16 vCPUs (AMD EPYC).", "r²SCAN+rVV10 relaxation of a slab, 5 runs (48 to 138 atoms): 91 to 661 s each on 16 vCPUs (AMD EPYC, Intel Xeon).", "r²SCAN+rVV10 levels of a slab (138 atoms): 205 s on 16 vCPUs (Intel Xeon)."]}